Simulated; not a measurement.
{"formula": "TlAsCl4", "space_group": "P2_1/c", "property": "electric field gradients and quadrupole couplings", "method": {"name": "r²SCAN+rVV10", "program": "dft", "known_error": "In our tests on 74 crystals, 83 quadrupole couplings of various elements lay typically 10% from the measured ones, and within 25% four times in five, though small ones can be far off."}, "notes": ["The gradients are for atoms at rest. Vzz is the tensor's principal value of largest size. A coupling is the size of eQVzz/h, for the isotope's tabulated quadrupole moment Q (Stone, IAEA, INDC(NDS)-0833, 2021). A site's number counts its element's sites in the structure's order.", "Spin–orbit coupling is left out, which can move the gradients at and beside Tl. In our tests it moved some heavy elements' by next to nothing, and Bi's in Bi₂Se₃ by over half.", "We haven't compared a gradient at Tl with measurement, so the known error doesn't cover it.", "The remaining notes are on the crystal's structure and ground state.", "Without spin–orbit coupling, the gap in r²SCAN+rVV10 of a halide of Tl or Pb is typically about 10% too narrow."], "caution": "Some of these results are doubtful; see the notes after them.", "structure": {"cell": {"a": 7.795, "b": 11.465, "c": 8.082, "beta": 107.85}, "sites": [["Tl", "4e", 0.0956, 0.1895, 0.1113], ["As", "4e", 0.3131, 0.6051, 0.8617], ["Cl", "4e", -0.0047, 0.5583, 0.7593], ["Cl", "4e", 0.2675, 0.7133, 0.2482], ["Cl", "4e", 0.3461, 0.1448, 0.4916], ["Cl", "4e", 0.3732, 0.5279, 0.6364]], "relaxed_in": "r²SCAN+rVV10", "starting_structure": "a calculated one from the Alexandria database"}, "values": {"sites": {"Tl": {"Vzz_1e21_V_per_m2": 3.52, "asymmetry": 0.81}, "As": {"Vzz_1e21_V_per_m2": -12.2, "asymmetry": 0.16, "isotope": "75As", "quadrupole_coupling_size_MHz": 92.0, "highest_NQR_line_MHz": 46.2}, "Cl1": {"Vzz_1e21_V_per_m2": 14.2, "asymmetry": 0.22, "Vzz_axis": "towards a neighbouring As", "isotope": "35Cl", "quadrupole_coupling_size_MHz": 28.1, "highest_NQR_line_MHz": 14.2}, "Cl2": {"Vzz_1e21_V_per_m2": 22.4, "asymmetry": 0.07, "Vzz_axis": "towards a neighbouring As", "isotope": "35Cl", "quadrupole_coupling_size_MHz": 44.3, "highest_NQR_line_MHz": 22.2}, "Cl3": {"Vzz_1e21_V_per_m2": 9.57, "asymmetry": 0.7, "Vzz_axis": "towards a neighbouring As", "isotope": "35Cl", "quadrupole_coupling_size_MHz": 18.9, "highest_NQR_line_MHz": 10.2}, "Cl4": {"Vzz_1e21_V_per_m2": 25.7, "asymmetry": 0.09, "Vzz_axis": "towards a neighbouring As", "isotope": "35Cl", "quadrupole_coupling_size_MHz": 50.7, "highest_NQR_line_MHz": 25.4}}}, "ground_state": {"method": "r²SCAN+rVV10", "program": "dft", "energy_above_hull_meV_per_atom": 33, "magnetic_order": "none"}, "notes_on_the_results": {"notes": ["By Löwdin's projections, Cl1's p orbital along the axis of Vzz holds 1.61 electrons, and the two across it 1.87 each on average; Cl2's p orbital along the axis of Vzz holds 1.49 electrons, and the two across it 1.90 each on average; Cl4's p orbital along the axis of Vzz holds 1.44 electrons, and the two across it 1.91 each on average. These counts move charge from anions to cations, so they compare only between sites with like neighbours, and to about 0.03 electron. In our tests such counts followed large changes of a gradient, but not always those of about 10%.", "Where the asymmetry is near 1, Vzz's sign and axis say little."]}, "run_times": {"this_property": ["r²SCAN+rVV10 single point with electric field gradients (24 atoms, 60 k-points): 19 s on 16 vCPUs (Intel Xeon).", "r²SCAN+rVV10 single point (24 atoms, 60 k-points): 43 s on 16 vCPUs (Intel Xeon).", "Together these used 17 vCPU-minutes."]}}